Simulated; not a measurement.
{"formula": "La2MgPd4Al3", "space_group": "P-4m2", "property": "electric field gradients and quadrupole couplings", "method": {"name": "r²SCAN", "program": "our DFT code", "known_error": "In our tests on 74 crystals, 83 quadrupole couplings of various elements lay typically 10% from the measured ones, and within 25% four times in five, though small ones can be far off."}, "notes": ["The gradients are for atoms at rest. Vzz is the tensor's principal value of largest size. A coupling is the size of eQVzz/h, for the isotope's tabulated quadrupole moment Q (Stone, IAEA, INDC(NDS)-0833, 2021). A site's number counts its element's sites in the structure's order."], "caution": "Some of these results are doubtful; see the notes after them.", "structure": {"cell": {"a": 4.411, "c": 10.371}, "sites": [["La", "2g", 0, 0.5, 0.258], ["Mg", "1a", 0, 0, 0], ["Pd", "1c", 0.5, 0.5, 0.5], ["Pd", "1d", 0, 0, 0.5], ["Pd", "2g", 0, 0.5, 0.8616], ["Al", "1b", 0.5, 0.5, 0], ["Al", "2g", 0, 0.5, 0.6169]], "relaxed_in": "r²SCAN", "starting_structure": "a calculated one from the Alexandria database"}, "values": {"sites": {"La": {"Vzz_1e21_V_per_m2": -5.01, "asymmetry": 0.46, "isotope": "139La", "quadrupole_coupling_size_MHz": 25.0, "highest_NQR_line_MHz": 5.23}, "Mg": {"Vzz_1e21_V_per_m2": 1.03, "asymmetry": 0.0, "isotope": "25Mg", "quadrupole_coupling_size_MHz": 4.96, "highest_NQR_line_MHz": 1.49}, "Pd1": {"Vzz_1e21_V_per_m2": 5.56, "asymmetry": 0.0, "isotope": "105Pd", "quadrupole_coupling_size_MHz": 88.7, "highest_NQR_line_MHz": 26.6}, "Pd2": {"Vzz_1e21_V_per_m2": 4.51, "asymmetry": 0.0, "isotope": "105Pd", "quadrupole_coupling_size_MHz": 72.0, "highest_NQR_line_MHz": 21.6}, "Pd3": {"Vzz_1e21_V_per_m2": 7.82, "asymmetry": 0.02, "isotope": "105Pd", "quadrupole_coupling_size_MHz": 125, "highest_NQR_line_MHz": 37.4}, "Al1": {"Vzz_1e21_V_per_m2": -0.37, "asymmetry": 0.0, "Vzz_axis": "along c", "isotope": "27Al", "quadrupole_coupling_size_MHz": 1.33, "highest_NQR_line_MHz": 0.398}, "Al2": {"Vzz_1e21_V_per_m2": -0.52, "asymmetry": 0.11, "Vzz_axis": "along c (towards a neighbouring Pd)", "isotope": "27Al", "quadrupole_coupling_size_MHz": 1.86, "highest_NQR_line_MHz": 0.557}}}, "ground_state": {"method": "r²SCAN", "program": "our DFT code", "energy_above_hull_meV_per_atom": 22, "magnetic_order": "none"}, "notes_on_the_results": {"notes": ["By Löwdin's projections, Al1's p orbital along the axis of Vzz holds 0.81 electrons, and the two across it 0.87 each on average; Al2's p orbital along the axis of Vzz holds 0.79 electrons, and the two across it 0.74 each on average. These counts move charge from anions to cations, so they compare only between sites with like neighbours, and to about 0.03 electron. In our tests an imbalance of under 0.2 electron followed the gradient poorly.", "The gradient at Pd1, Pd2 and Pd3 is what is left of large parts that cancel. In our repeats of gradients over 0.3 × 10²¹ V/m² that passed our other checks, our DFT code's and VASP's sizes differed by over a quarter at 3 of 36 sites of Pd and 12 of 55 of Pt.", "At La, Mg, Pd1, Pd2 and Pd3, a coarser mesh of k-points may change the gradient by up to a quarter, or by 0.04 × 10²¹ V/m² where it is small."]}, "run_times": {"this_property": ["Our DFT code, r²SCAN single point with electric field gradients, 2 runs (10 atoms): 14 s (968 k-points) and 28 s (1,960 k-points) on 16 vCPUs (AMD EPYC).", "Our DFT code, r²SCAN single point (10 atoms, 432 k-points): 37 s on 4 vCPUs (AMD EPYC).", "Together these used 14 vCPU-minutes."]}}